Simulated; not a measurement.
{"formula": "ScZrTi", "space_group": "P-6m2", "property": "plasma frequency and Fermi velocity", "method": {"name": "r²SCAN", "program": "The DFT code and BoltzTraP2 26.3.1", "known_error": "In our tests on 28 metals, its plasma frequencies missed the measured ones by 13% in the median and were mostly too high, most of all in the magnets Fe and FeSn, at 1.7 and 2.6 times the measured."}, "notes": ["BoltzTraP2 interpolated the bands from 264 irreducible k-points. The sums over the Fermi surface are at 300 K, without spin–orbit coupling. The plasma frequency is Drude's, unscreened. All electrons are taken to have one mean free path λ, which isn't calculated. Correlations that make electrons heavier are left out.", "These are the figures of the magnetic order that is given, and can change much with that order.", "The remaining notes are on the crystal's structure and ground state.", "r²SCAN can give a metal moments that are too large, or that the real one lacks, and can choose the wrong order."], "values": {"plasma_frequency_eV": 3.32, "rms_fermi_velocity_1e5_m_per_s": 3.09, "resistivity_times_mean_free_path_1e-16_ohm_m2": 14.8, "lowest_plasma_frequency_eV": 2.92, "highest_plasma_frequency_eV": 4.01, "resistivity_times_mean_free_path_along_best_axis_1e-16_ohm_m2": 10.6, "resistivity_times_mean_free_path_along_worst_axis_1e-16_ohm_m2": 18.5, "spin_polarisation_of_current_percent": -44}, "structure": {"cell": {"a": 4.886, "c": 3.106}, "sites": [["Sc", "1a", 0, 0, 0], ["Zr", "1d", "1/3", "2/3", 0.5], ["Ti", "1e", "2/3", "1/3", 0]], "relaxed_in": "r²SCAN", "starting_structure": "a calculated one from the Alexandria database"}, "ground_state": {"method": "r²SCAN", "program": "dft", "energy_above_hull_meV_per_atom": 83, "magnetic_order": "ferromagnetic"}, "notes_on_the_results": {"notes": ["The plasma frequency is 2.92 eV in the ab plane and 4.01 along c, with a root mean square of 3.32.", "The resistivity times λ is 18.5 × 10⁻¹⁶ Ω m² in the ab plane and 10.6 along c, with a harmonic mean of 14.8.", "The mean plasma frequency is 1.76 eV for the majority spin and 2.82 eV for the minority spin, which add in squares. In these sums the two spins have 0.29 and 0.66 states per eV and atom, with root-mean-square velocities of 2.96 and 3.14 × 10⁵ m/s. With one relaxation time, the current's spin polarisation is 44%, in favour of the minority spin."]}, "run_times": {"this_property": ["r²SCAN single point with band energies (3 atoms, 4,704 k-points, bands at 112 k-points, spin-polarised): 97 s on 4 vCPUs (Intel Xeon).", "r²SCAN single point with band energies, 2 runs (3 atoms, 4,704 k-points, spin-polarised): 18 s (bands at 264 k-points) and 24 s (bands at 320 k-points) on 16 vCPUs (Intel Xeon).", "BoltzTraP2, band interpolation and Boltzmann transport, 2 runs (3 atoms, 8 bands): 5 s (112 irreducible k-points) and 5 s (264 irreducible k-points) on 4 vCPUs (AMD EPYC).", "Together these used 18 vCPU-minutes."]}}